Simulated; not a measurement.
{"formula": "HfZrO", "space_group": "P3m1", "property": "orbital make-up of the electronic states", "method": {"name": "r²SCAN, with Löwdin's projections of the states", "program": "our DFT code", "known_error": "In our tests on 61 crystals, our DFT code and VASP agreed within 0.05 eV on a centre and 1 point on a share nine times in ten, but another choice of orbitals often changes a share by 10 to 60% of itself, and typically moves a centre by 0.1 eV, or by 0.3 for an early metal's d and 0.7 for a metal's p."}, "notes": ["Our DFT code projects the states on free atoms' orbitals, made orthogonal by Löwdin's method, and our own script averages over energy, so counts and shares are approximate.", "A shell's centre is the mean energy of the middle 80% of its filled states, over all its element's atoms, and its marks are the means around their 10% and 90% points. Its count includes its share of the bonds, so a formally empty shell has one too.", "What a shell has below the lowest energy that is counted, as in the 2s bands of N, O and F, is left out, so its count can be short.", "Energies are from the Fermi level, and states are counted down to −12 eV. A shell may have gaps between its marks, so its centre is a mean and needn't be a level. Weight in a distant band can pull a mark far out, and the centre too.", "Densities of states are of both spins, and are converged to about 5%, except beside narrow peaks and in dips. Those at the Fermi level are averaged over about 0.1 eV, so beside a steep edge they take in its tail.", "The rest of the states lies in shells that aren't named, such as most elements' outer s, or in no orbital, as between the atoms. Most metals' empty p shells aren't projected on, so their neighbours' counts and shares take in part of that weight.", "These states are calculated without spin–orbit coupling, which would split Hf 5d."], "structure": {"cell": {"a": 3.238, "c": 5.183}, "sites": [["Hf", "1a", 0, 0, 0], ["Zr", "1b", "1/3", "2/3", 0.4727], ["O", "1c", "2/3", "1/3", 0.7429]], "relaxed_in": "r²SCAN", "starting_structure": "a calculated one from the Alexandria database"}, "values": {"filled_shells": {"Hf 5d": {"electrons_per_atom": 2.7, "centre_eV": -2.36, "lower_mark_eV": -7.4, "upper_mark_eV": -0.7}, "Zr 4d": {"electrons_per_atom": 2.9, "centre_eV": -2.11, "lower_mark_eV": -7.1, "upper_mark_eV": -0.7}, "O 2p": {"electrons_per_atom": 4.9, "centre_eV": -7.3, "lower_mark_eV": -8.0, "upper_mark_eV": -5.5}}, "states_at_the_fermi_level_per_eV_per_atom": 0.24, "mean_states_per_eV_per_atom_in_ranges_from_the_fermi_level": {"−1.5 to 0 eV": 0.6, "−0.3 to 0 eV": 0.24, "0 to 0.3 eV": 0.25, "0 to 1.5 eV": 0.49}, "shares_at_the_fermi_level_percent": {"Zr 4d": 46, "Hf 5d": 44, "O 2p": 5, "the rest": 5}, "states_at_the_fermi_level_per_eV_per_atom_of_its_element": {"Hf 5d": 0.32, "Zr 4d": 0.33, "O 2p": 0.039}}, "ground_state": {"method": "r²SCAN", "program": "our DFT code", "energy_above_hull_meV_per_atom": 72, "magnetic_order": "none"}, "notes_on_the_results": {"notes": ["Within 1.5 eV of the Fermi level the density of states, per eV and atom and averaged over about 0.1 eV, is highest (1.33) at the lower end of that range. Within 1.5 eV of the Fermi level it is lowest (0.24) at −0.15 eV.", "The remaining notes are on the crystal's structure and ground state.", "Another structure of this formula, one from Alexandria in space group P2_1/c, lies 50 meV per atom below the crystal."]}, "run_times": {"this_property": ["Our DFT code, r²SCAN single point with density of states (3 atoms, 1,183 k-points, 6,877-point k-mesh for the density of states): 32 s on 4 vCPUs (AMD EPYC)."]}}